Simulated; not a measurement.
{"material": "amorphous Al₈₉La₁₁ oxynitride with 43% N", "nominal_atomic_percent": {"Al": 39.83, "La": 4.92, "N": 23.76, "O": 31.49}, "how_its_cells_were_made": "The learned potential PET-MAD-S 1.6 cooled 6 melts of about 102 atoms (starting temperature 3200 to 3900 K) at 71 to 85 K/ps, with its pressure corrected to DFT's, to 45% of their starting temperature, and then to 300 K in a few ps. VASP, in r²SCAN+rVV10 without spin, then relaxed each glass's atoms and volume at 0 K. Springs kept the hot anions from pairing. So fast a quench leaves more disorder than a real glass has, and the composition may really crystallise or unmix.", "cell": "Number 4 of 6. One cell's values scatter about the glass's.", "atoms_in_the_cell": {"Al": 38, "La": 5, "N": 23, "O": 30}, "structure": {"method": "A learned potential's quench, last relaxed in r²SCAN+rVV10 by our DFT code.", "cubic_cell_side_angstrom": 10.352, "positions_angstrom": {"Al": [[9.98, 6.56, 8.67], [1.69, 0.95, 2.33], [7.25, 5.93, 10.14], [0.35, 6.47, 3.26], [7.64, 6.17, 3.1], [2.17, 8.35, 2.21], [9.45, 4.86, 1.09], [5.56, 8.5, 10.02], [7.15, 3.43, 1.88], [7.31, 0.37, 8.27], [0.32, 9.83, 8.54], [6.1, 1.47, 5.47], [7.73, 4.73, 7.63], [1.79, 9.82, 5.41], [8.93, 6.64, 5.82], [1.52, 7.57, 6.85], [3.15, 6.63, 4.65], [3.07, 0.44, 10.3], [0.67, 4.65, 5.85], [0.36, 2.21, 4.96], [4.28, 0.62, 3.82], [7.11, 8.8, 4.6], [1.66, 5.5, 0.45], [9.49, 9.84, 6.38], [5.35, 2.38, 8.4], [9.26, 1.9, 1.61], [8.43, 2.82, 9.4], [3.7, 3.16, 0.83], [1.79, 4.11, 3.05], [9.84, 9.77, 3.48], [4.74, 3.93, 3.98], [7.18, 7.8, 7.63], [5.97, 6.13, 5.43], [3.22, 2.33, 6.11], [5.87, 1.61, 0.59], [7.96, 3.87, 4.72], [2.2, 8.15, 9.72], [6.78, 10.33, 2.31]], "La": [[4.28, 9.26, 7.21], [1.34, 2.81, 8.81], [8.94, 8.62, 0.86], [4.69, 6.04, 1.78], [4.24, 5.38, 8.2]], "N": [[2.89, 4.41, 10.02], [6.66, 4.51, 3.35], [6.49, 9.15, 8.6], [0.17, 6.2, 6.82], [4.56, 2.24, 4.75], [4.43, 1.59, 9.84], [0.3, 8.18, 9.5], [0.47, 8.25, 2.9], [2.75, 8.1, 5.6], [0.02, 0.38, 4.95], [8.2, 8.39, 6.09], [8.24, 6.39, 1.38], [0.72, 5.18, 2.0], [9.09, 0.32, 8.01], [1.52, 3.06, 6.22], [7.46, 1.54, 1.6], [8.07, 9.44, 3.22], [5.55, 6.62, 10.03], [0.76, 9.18, 6.9], [7.58, 5.3, 5.91], [3.54, 4.09, 2.55], [4.37, 5.35, 5.13], [8.11, 6.42, 8.55]], "O": [[2.26, 9.77, 1.21], [2.41, 1.89, 1.04], [3.82, 9.1, 9.7], [1.55, 5.52, 4.43], [2.6, 0.05, 3.66], [3.0, 0.56, 6.2], [9.84, 2.37, 0.0], [5.55, 3.35, 1.04], [2.62, 7.24, 8.24], [7.54, 2.22, 5.01], [6.47, 7.21, 4.03], [9.74, 3.75, 4.96], [5.69, 7.21, 6.82], [2.4, 7.11, 0.77], [5.73, 10.08, 4.81], [6.22, 4.01, 8.22], [3.38, 7.41, 3.07], [8.96, 3.53, 2.28], [10.27, 0.53, 2.1], [9.14, 6.32, 4.07], [7.0, 1.76, 9.37], [1.7, 0.45, 9.11], [7.88, 4.21, 0.13], [1.23, 2.45, 3.38], [9.01, 3.6, 7.98], [6.0, 1.13, 7.19], [6.46, 9.11, 1.03], [0.13, 5.31, 9.85], [5.1, 0.65, 2.27], [3.88, 3.01, 7.58]]}}, "density": {"method": "The volume that VASP's r²SCAN+rVV10 gave after the learned potential's quench.", "known_error": "It was 4% from the measured density (root mean square) in 45 oxide glasses and dense films.", "g_per_cm3": 3.77}, "thermal_conductivity": {"method": "Calculated by the harmonic theory of Allen and Feldman, in r²SCAN+rVV10 without spin, by our plane-wave PAW DFT code. That relaxed the cell's atoms again at its volume, to 0.003 eV/Å, and found its force constants by perturbation theory, at 500 eV and Γ. They were interpolated to 4×4×4 wavevectors, with the long-ranged forces of the Born charges. A mode's diffusivity sums its couplings to the others by the heat flux, and we gave that sum's delta function a Gaussian's standard deviation of 1.6 meV, which is four spacings of the lower half of the modes. The modes have Bose–Einstein statistics, and the structure is frozen at every temperature. Anharmonicity, the long free paths of sound waves, any electrons' heat and a film's interfaces are left out.", "known_error": "It usually reads low, and it failed its check on films. For about 55 bulk oxide glasses at room temperature, it gave a median 0.8 of the measured value, and 0.65 to 1.1 for eight in ten. About a quarter of those were measured as diffusivities, which we multiplied by our own heat capacities. For 19 oxide and nitride films the median was 0.8 too, but that range was 0.5 to 1.6, and it predicted the changes between one laboratory's films no better than assuming none. In–Zn and In–Ga–Zn oxides read 0.45 to 0.75, and no oxide of Hf or Zr could be checked. Other temperatures are nearly unchecked, and the cold values can be much lower still, as Si₃N₄'s was at 100 K.", "at_300_k_w_per_m_k": 1.21, "along_x_y_and_z_at_300_k_w_per_m_k": [1.2, 1.21, 1.21], "by_temperature_w_per_m_k": {"100 K": 0.433, "150 K": 0.71, "200 K": 0.927, "250 K": 1.09, "300 K": 1.21, "400 K": 1.36, "500 K": 1.44, "600 K": 1.5}}, "dielectric_response": {"method": "Perturbation theory in r²SCAN+rVV10 by our DFT code, on a shifted 2×2×2 mesh, with the ions' part from the harmonic modes at Γ. One soft mode can dominate that part in a cell.", "known_error": "These weren't themselves checked against measurements. In 356 oxide cells both constants were a median 2% above those of a method in VASP, whose static constant erred by about 25% against measured oxides. That one was 1.6 to 1.8 times too high for five of nine films with much La or Zr, and only 0.4 to 0.6 of the four highest measured constants, those of Nb₂O₅, SrTa₂O₆, LaLuO₃ and a bismuth borate.", "electronic_dielectric_constant": 3.84, "static_dielectric_constant": 13.9, "mean_born_charges_e": {"Al": 2.66, "La": 3.99, "N": -2.47, "O": -2.14}}, "run_times": ["r²SCAN+rVV10 relaxation, perturbation theory with a field and Allen–Feldman sums in our DFT code (96 atoms): 369 s on 16 vCPUs (AMD EPYC)."]}